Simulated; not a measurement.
{"formula": "MgAu5Zn", "space_group": "P4/mmm", "property": "Bader charges", "method": {"name": "r²SCAN, with Bader's analysis of the density", "program": "our DFT code", "known_error": "In our tests on over 100 crystals, our DFT code's and VASP's mean charges of an element differed by 0.01 e in the median, and by about 0.3 e at most, in perchlorates, where our DFT code's match a calculation with all the electrons."}, "notes": ["A Bader charge is not an oxidation state: in a salt it's usually smaller, and in an alloy it also counts how the atoms share the space.", "Our own script averages the atoms' charges, and gives any maximum of the density on a bond between two like atoms of a non-metal or metalloid to those atoms.", "Electrons between the atoms, as in an electride, count as an atom's unless the density has a maximum there.", "The values leave out spin–orbit coupling."], "values": {"mean_charges_e": {"Mg": 1.65, "Au": -0.46, "Zn": 0.63}, "mean_basin_volumes_Å3": {"Mg": 5.6, "Au": 21.5, "Zn": 10.8}}, "structure": {"cell": {"a": 4.163, "c": 7.143}, "sites": [["Mg", "1a", 0, 0, 0], ["Au", "1c", 0.5, 0.5, 0], ["Au", "4i", 0, 0.5, 0.2804], ["Zn", "1d", 0.5, 0.5, 0.5]], "relaxed_in": "r²SCAN", "starting_structure": "a calculated one from the Alexandria database"}, "ground_state": {"method": "r²SCAN", "program": "our DFT code", "energy_above_hull_meV_per_atom": 27, "magnetic_order": "none"}, "run_times": {"this_property": ["Our DFT code, r²SCAN single point with Bader charges (7 atoms, 720 k-points): 15 s on 4 vCPUs (AMD EPYC)."]}}